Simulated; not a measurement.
{"formula": "NaAlAsH", "space_group": "P6_3mc", "property": "relaxed structure and formation energy", "method": {"name": "r²SCAN", "program": "dft", "known_error": "On compounds other than oxides and halides in our tests, it missed measured formation enthalpies by 0.06 eV per atom and volumes by 1.6% on average. Its competing phases and elements may have used any of our builds. Put on one zero, their energies agreed within 0.13 meV per atom in nine of ten, but about one magnetic run in fifty ended in another state."}, "notes": ["A learned potential took the relaxation's first steps, and DFT finished it. No distortion of lower symmetry was looked for, except any that an order of spins or orbitals brings, so the crystal may be unstable against one.", "The hull is built from a list of measured and predicted phases of these elements, in the same method. Most of those were relaxed by a learned potential and then loosely by DFT, which in a few left the potential's cell as it was.", "The formation energy leaves out zero-point energy, which matters with so much hydrogen.", "The formation energy is relative to bcc Na, fcc Al, black As (not its usual form) and H₂ molecules.", "Our list of phases has no other structure of this formula, so none was compared.", "The gap in r²SCAN is typically 20 to 30% too narrow, by our tests."], "structure": {"cell": {"a": 3.984, "c": 10.814}, "sites": [["Na", "2b", "1/3", "2/3", 0], ["Al", "2a", 0, 0, 0.2312], ["As", "2b", "1/3", "2/3", 0.3082], ["H", "2a", 0, 0, 0.0779]], "relaxed_in": "r²SCAN", "before_relaxation": {"source": "a calculated one from the Alexandria database", "space_group": "P6_3mc", "cell": {"a": 4.009, "c": 10.92}, "sites": [["Na", "2b", "1/3", "2/3", 0], ["Al", "2a", 0, 0, 0.2294], ["As", "2b", "1/3", "2/3", 0.308], ["H", "2a", 0, 0, 0.0765]]}}, "values": {"formation_energy_eV_per_atom": -0.552, "energy_above_hull_meV_per_atom": 0, "cohesive_energy_eV_per_atom": 3.02, "band_gap_eV": 2.49, "gap_is_direct": false, "least_direct_gap_eV": 3.14, "density_g_per_cm3": 2.81, "volume_Å3_per_atom": 18.58, "magnetic_order": "none", "dimensions_of_bonding": 3, "is_polar": true, "nearest_neighbours_Å": {"Al–H": 1.66, "Al–As": 2.45, "Na–H": 2.45}, "neighbours": {"Na": "3 H at 2.45 Å and 3 As at 3.10 Å [1 more As at 3.33 Å]", "Al": "1 H at 1.66 Å and 3 As at 2.45 Å [AlHAs₃ tetrahedron]", "As": "3 Al at 2.45 Å and 3 Na at 3.10 Å", "H": "1 Al at 1.66 Å and 3 Na at 2.45 Å"}, "shortest_distances_of_other_pairs_Å": {"Na–Al": 3.4, "Na–Na": 3.98, "Al–Al": 3.98}, "lowest_mixture_of_other_formulas": [{"formula": "Na3Al2As3", "space_group": "Cmcm", "share_of_atoms": 0.429, "formation_energy_eV_per_atom": -0.654, "structure_is_by_analogy": true}, {"formula": "Na5Al3H14", "space_group": "P4/mnc", "share_of_atoms": 0.393, "formation_energy_eV_per_atom": -0.239, "structure_is_from": "the Materials Project"}, {"formula": "AlAs", "space_group": "F-43m", "share_of_atoms": 0.179, "formation_energy_eV_per_atom": -0.626, "structure_is_from": "the Materials Project"}], "energy_above_that_mixture_meV_per_atom": -66}, "notes_on_the_results": {"notes": ["Through its 3 As and 3 H, Na shares edges with 6 Na and 3 Al, and corners with 6 Al. Through its 3 As and 1 H, Al shares edges with 3 Na, and corners with 6 Na and 6 Al (Al–As–Al 109°).", "The relaxed crystal is itself among the listed phases, one from Alexandria.", "No moments survive from a start with parallel spins.", "The band gap is indirect, from Γ to M. The least direct gap lies at Γ."]}, "run_times": {"relaxation_and_ground_state": ["The learned potential PET-MAD, first guess at the structure, which DFT may not use (8 atoms): 12 s on 4 vCPUs (AMD EPYC).", "r²SCAN single point (8 atoms, 108 k-points, spin-polarised): 6 s on 4 vCPUs (AMD EPYC).", "r²SCAN relaxation, 2 runs (8 atoms): 9 s (400 k-points, 4 steps) and 10 s (108 k-points, 7 steps) on 4 vCPUs.", "r²SCAN single point with band energies, 2 runs (8 atoms, 108 k-points): 4 s (bands at 19 k-points) and 6 s (bands at 63 k-points) on 4 vCPUs (AMD EPYC).", "Together these used 3.1 vCPU-minutes."]}}